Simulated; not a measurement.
{"formula": "KLi2LaBr6", "space_group": "R3", "property": "spin–orbit splittings at the band edges", "method": {"name": "r²SCAN with spin–orbit coupling", "program": "dft", "known_error": "In our tests on 11 semiconductors with no atom heavier than tellurium, r²SCAN's split-off energies were typically 5% under the measured ones (in Carrier and Wei, arXiv:cond-mat/0403409), while its gaps are usually too narrow, and its spin splittings have had only one test against measurement (Sakano et al., arXiv:1205.3005)."}, "notes": ["The bands, and so the gap, were made self-consistent with spin–orbit coupling, with no atom moved.", "Coordinates of k are in the reciprocal axes of the conventional cell.", "The remaining notes are on the crystal's structure and ground state.", "The gap of a halide in r²SCAN+rVV10 is typically 25 to 35% too narrow, by our tests."], "caution": "Some of these results are doubtful; see the notes after them.", "structure": {"cell": {"a": 7.303, "c": 19.095}, "sites": [["K", "3a", 0, 0, 0], ["Li", "3a", 0, 0, 0.2156], ["Li", "3a", 0, 0, 0.7211], ["La", "3a", 0, 0, 0.5202], ["Br", "9b", -0.0008, 0.3743, 0.4617], ["Br", "9b", 0.087, 0.7485, 0.2929]], "relaxed_in": "r²SCAN+rVV10", "starting_structure": "a calculated one from the Alexandria database"}, "values": {"r²SCAN_gap_without_the_coupling_eV": 4.16, "r²SCAN_gap_with_the_coupling_eV": 3.95, "valence_top_at": "near k = (0.03, 0.03, 0)", "conduction_bottom_at": "near k = (0, 0, 0.75)", "valence_spin_splitting_meV": 10, "valence_spin_splitting_coefficient_α_eV_Å": 0.13, "conduction_spin_splitting_meV": 9}, "ground_state": {"method": "r²SCAN+rVV10", "program": "dft", "energy_above_hull_meV_per_atom": 65, "magnetic_order": "none"}, "notes_on_the_results": {"notes": ["Without the coupling, the valence edge at Γ has three levels within 71 meV. With it, the second pair of levels there lies 38 meV lower than the first, and the third 269 meV lower. The closest fit to one threefold level has a split-off energy of 244 meV. That doesn't count as a value, since without the coupling another level lies only 155 meV beyond them, and may be among those pairs.", "Without the coupling, the conduction edge isn't a threefold level that lies clear of the other bands, so it gets no split-off energy.", "Spins at the valence edge: the band's two branches lie 9.5 meV apart. The edge lies 0.048 Å⁻¹ from Γ, where time reversal makes them meet, and 2.8 meV higher than the band there. Near Γ they part by 2αk, with a linear coefficient α of 0.13 eV Å across [0 0 1] and next to nothing along it. The spins circle round the point at right angles to k, in Rashba's pattern. Their component along any one axis makes up at most 49% of their squared length, with each direction of k weighted by its splitting squared. Rashba's pattern makes up 95% of the spins' squared length, with the same weights.", "Spins at the conduction edge: the band's two branches lie 8.5 meV apart. The edge is a valley away from the k-points at which time reversal makes them meet, so it has no linear coefficient."]}, "run_times": {"this_property": ["r²SCAN single point, 2 runs (10 atoms): 10 s (50 k-points) and 17 s (5×5×5 k-mesh) on 4 vCPUs (Intel Xeon).", "r²SCAN single point with band energies, 2 runs (10 atoms, 50 k-points): 12 s (bands at 6 k-points) and 34 s (bands at 40 k-points) on 4 vCPUs (Intel Xeon).", "r²SCAN+SOC single point with band energies (10 atoms, 50 k-points, with a search for the band edges over many further k-points): 20 s on 16 vCPUs (Intel Xeon).", "Together these used 10 vCPU-minutes."]}}